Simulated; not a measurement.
{"formula": "TiIrPdCu", "space_group": "F-43m", "property": "Bader charges", "method": {"name": "r²SCAN, with Bader's analysis of the density", "program": "our DFT code", "known_error": "In our tests on over 100 crystals, our DFT code's and VASP's mean charges of an element differed by 0.01 e in the median, and by about 0.3 e at most, in perchlorates, where our DFT code's match a calculation with all the electrons."}, "notes": ["A Bader charge is not an oxidation state: in a salt it's usually smaller, and in an alloy it also counts how the atoms share the space.", "Our own script averages the atoms' charges, and gives any maximum of the density on a bond between two like atoms of a non-metal or metalloid to those atoms.", "Electrons between the atoms, as in an electride, count as an atom's unless the density has a maximum there.", "The values leave out spin–orbit coupling."], "structure": {"cell": {"a": 6.067}, "sites": [["Ti", "4a", 0, 0, 0], ["Ir", "4c", 0.25, 0.25, 0.25], ["Pd", "4d", 0.75, 0.75, 0.75], ["Cu", "4b", 0.5, 0.5, 0.5]], "relaxed_in": "r²SCAN", "starting_structure": "a calculated one from the Alexandria database"}, "values": {"mean_charges_e": {"Ti": 1.6, "Ir": -1.15, "Pd": -0.57, "Cu": 0.13}, "mean_basin_volumes_Å3": {"Ti": 8.8, "Ir": 19.8, "Pd": 16.3, "Cu": 11.0}}, "ground_state": {"method": "r²SCAN", "program": "our DFT code", "energy_above_hull_meV_per_atom": 71, "magnetic_order": "none"}, "run_times": {"this_property": ["Our DFT code, r²SCAN single point with Bader charges (4 atoms, 16×16×16 k-mesh): 26 s on 4 vCPUs (Intel Xeon)."]}}